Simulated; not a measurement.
{"formula": "SrErCuS3", "space_group": "Cmcm", "property": "Seebeck coefficient against doping and temperature", "of": {"carriers": "electrons"}, "method": {"name": "Boltzmann equation at a constant relaxation time, on r²SCAN's bands with spin–orbit coupling", "program": "VASP 6.6.1 and BoltzTraP2 26.3.1", "known_error": "In our only tests with gaps over 1 eV in r²SCAN, on three oxides and TiCoSb, whose gaps reach 2.2 eV, it fell short of all 14 measured coefficients, typically by a third."}, "notes": ["The bands are VASP's, with its own PAW files, since our DFT code can't give spin–orbit coupling with the PAW files that we made to hold 4f in the core. So their gap without the coupling can differ from the ground state's.", "BoltzTraP2 interpolated the bands from 77 k-points that symmetry leaves distinct, and misses further points near the edges by about 6 meV.", "Each mass is that of one parabolic band with as many electrons and the same conductivity or Seebeck coefficient.", "The values without an axis are for grains of all orientations side by side.", "While one sign of carrier conducts, the coefficient depends on how the relaxation time changes with energy, and not on its length. The second set of values has scattering in proportion to the density of states, which in doped crystals missed measurements by more, nearly always falling short, and sometimes had the wrong sign.", "The highest power factor is sought among the dopings of 10¹⁷ to 10²¹ per cm³ that give the coefficient the carriers' own sign, and leave the Fermi level within 0.5 eV of the gap.", "Doping only moves the Fermi level in the static crystal's bands, which is crude at 10²¹ per cm³. Phonon drag and polarons are left out, and whether the crystal can be so doped or so heated isn't calculated.", "The remaining notes are on the crystal's structure and ground state.", "Er is calculated as trivalent, with its 4f electrons held in the core, so their moment and levels are left out. Its PAW file is pslibrary's, regenerated with an added f projector that was set by agreement with VASP.", "r²SCAN puts Cu's and Ag's filled d levels too high, so such a compound's gap is typically 0.6 to 1.1 eV too narrow, and can close."], "caution": "Some of these results are doubtful; see the notes after them.", "structure": {"cell": {"a": 3.91, "b": 12.998, "c": 10.105}, "sites": [["Sr", "4c", 0, 0.2517, 0.25], ["Er", "4a", 0, 0, 0], ["Cu", "4c", 0, 0.5277, 0.25], ["S", "4c", 0, 0.9249, 0.25], ["S", "8f", 0, 0.3646, 0.5675]], "relaxed_in": "r²SCAN", "starting_structure": "a measured one from the Crystallography Open Database"}, "values": {"net_doping_per_cm3": [1e+18, 1e+19, 1e+20, 1e+21], "seebeck_coefficient_microvolt_per_K": {"300 K": [-443, -250, -91, -22], "600 K": [-534, -338, -156, -43], "900 K": [-588, -390, -201, -64]}, "seebeck_coefficient_with_scattering_by_density_of_states_microvolt_per_K": {"300 K": [-392, -203, -65, -5], "600 K": [-486, -290, -117, -14], "900 K": [-537, -340, -155, -26]}, "seebeck_coefficient_by_axis_microvolt_per_K": {"a": {"300 K": [-443, -250, -91, -24], "600 K": [-536, -339, -158, -49], "900 K": [-592, -395, -207, -72]}, "b": {"300 K": [-445, -252, -90, -15], "600 K": [-534, -337, -153, -28], "900 K": [-584, -386, -195, -42]}, "c": {"300 K": [-439, -246, -93, -23], "600 K": [-531, -334, -151, -43], "900 K": [-580, -382, -191, -58]}}, "conductivity_over_relaxation_time_1e18_per_ohm_m_s": {"300 K": [0.046, 0.45, 4.5, 39], "600 K": [0.045, 0.45, 4.4, 39], "900 K": [0.044, 0.44, 4.3, 38]}, "conductivity_over_relaxation_time_by_axis_1e18_per_ohm_m_s": {"a": {"300 K": [0.076, 0.76, 7.5, 74], "600 K": [0.075, 0.75, 7.4, 74], "900 K": [0.075, 0.74, 7.4, 73]}, "b": {"300 K": [0.033, 0.33, 3.3, 25], "600 K": [0.032, 0.32, 3.2, 24], "900 K": [0.032, 0.32, 3.1, 23]}, "c": {"300 K": [0.028, 0.28, 2.7, 19], "600 K": [0.027, 0.27, 2.6, 19], "900 K": [0.026, 0.26, 2.5, 18]}}, "undoped_seebeck_coefficient_microvolt_per_K": {"900 K": -426}, "undoped_seebeck_coefficient_with_scattering_by_density_of_states_microvolt_per_K": {"900 K": -818}, "undoped_seebeck_coefficient_by_axis_microvolt_per_K": {"a": {"900 K": -455}, "b": {"900 K": -584}, "c": {"900 K": -205}}, "undoped_conductivity_over_relaxation_time_1e18_per_ohm_m_s": {"900 K": 0.00043}, "undoped_conductivity_over_relaxation_time_by_axis_1e18_per_ohm_m_s": {"a": {"900 K": 0.00071}, "b": {"900 K": 0.00028}, "c": {"900 K": 0.00029}}, "undoped_carriers_of_each_sign_per_cm3": {"900 K": 7100000000000000.0}, "fermi_level_above_the_conduction_band_bottom_eV": {"300 K": [-0.07, 0.0, 0.11, 0.49], "600 K": [-0.19, -0.07, 0.09, 0.48], "900 K": [-0.33, -0.15, 0.06, 0.47]}, "conductivity_mass_in_electron_masses": {"300 K": [0.62, 0.62, 0.63, 0.71], "600 K": [0.63, 0.63, 0.64, 0.72], "900 K": [0.64, 0.64, 0.65, 0.74]}, "seebeck_mass_in_electron_masses": {"300 K": [0.67, 0.68, 0.7, 0.72], "600 K": [0.69, 0.69, 0.69, 0.73], "900 K": [0.69, 0.69, 0.7, 0.73]}, "highest_power_factor_over_relaxation_time_1e10_W_per_m_K2_s": {"300 K": 3.9, "600 K": 11, "900 K": 20}, "doping_at_that_power_factor_per_cm3": {"300 K": 5e+19, "600 K": 1e+20, "900 K": 3e+20}, "seebeck_coefficient_at_that_power_factor_microvolt_per_K": {"300 K": -126, "600 K": -135, "900 K": -133}, "gap_of_these_bands_eV": 1.56}, "ground_state": {"method": "r²SCAN", "program": "our DFT code", "energy_above_hull_meV_per_atom": 0, "magnetic_order_without_4f_moments": "none"}, "notes_on_the_results": {"notes": ["The bands have a gap of 1.56 eV, against a gap of 1.57 eV without spin–orbit coupling. The 4f electrons of Er are held in the core. That leaves out their moments, which would scatter the carriers, and their levels, which may lie in the gap and trap them.", "Within 0.3 eV of their bottom, the conduction bands have minima at the zone-boundary point k = (0, 1, 0) (one valley). Here k is in the reciprocal axes of the conventional cell. Valleys with a barrier of under 15 meV between them count as one.", "The undoped values hang on the gap, and the coefficient above all on the assumption that electrons and holes have the same relaxation time. At 900 K they hold only for a perfect crystal, since a real one's defects can outnumber so few carriers. At 900 K the coefficient can be tens of μV/K off, since the sums count no state over 18 kT from the Fermi level. At 300 and 600 K the gap is too wide for the sums to give them."]}, "run_times": {"this_property": ["VASP, r²SCAN single point, 2 runs (12 atoms): 1.8 min (24 k-points, light settings) and 6.4 min (96 k-points) on 4 vCPUs (Intel Xeon).", "VASP, r²SCAN single point with band energies (12 atoms, 48 k-points, bands at 58 k-points): 8.1 min on 4 vCPUs (Intel Xeon).", "VASP, r²SCAN+SOC single point with band energies, 3 runs (12 atoms, 48 k-points): from 34 min (bands at 9 k-points) to 65 min (bands at 64 k-points) on 16 vCPUs (AMD EPYC), summing to 2.3 h.", "BoltzTraP2, band interpolation and Boltzmann transport (12 atoms, 18 bands, 77 irreducible k-points): 9 s on 4 vCPUs (AMD EPYC).", "BoltzTraP2, band interpolation and search for valleys (12 atoms, 18 bands, 77 irreducible k-points): 5 s on 4 vCPUs (AMD EPYC).", "Together these used 37 vCPU-hours."]}}